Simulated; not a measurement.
{"formula": "Hf3ZrS8", "space_group": "R-3m", "property": "one free layer's structure and bands, and the energy to peel it off the crystal", "method": {"name": "r²SCAN+rVV10, with HSE06 for the gap that is marked so", "program": "dft", "known_error": "In our tests its exfoliation energies lay within the wide scatter of measurements for three crystals and 35% under the one measurement for a fourth, the gaps of 11 monolayers were on average a fifth narrower than tunnelling spectra give on a substrate (which itself narrows them), and the ionisation energies of three dichalcogenides were within 0.15 eV of the usual values on a substrate, so that with the narrow gaps their affinities came out 0.4 to 0.6 eV too large, while wide-gap BN's ionisation energy was 1.5 eV too small. Those tests were all without HSE06."}, "notes": ["The layer's other figures leave out spin–orbit coupling.", "The shortest contact between the crystal's layers is S–S.", "The layer was relaxed with about 14 Å of vacuum between its images, keeping its symmetry, and wasn't tested for distortions or unstable vibrations. Its cell is converged to about 0.3% by its stress, with any steps made between relaxations in fixed cells.", "The space group and the ground state are the bulk crystal's, as are the sizes of the errors in the later notes, though their warnings about the method hold for the layer too.", "The remaining notes are on the crystal's structure and ground state.", "The gap in r²SCAN+rVV10 is typically 20 to 30% too narrow, by our tests."], "caution": "Some of these results are doubtful; see the notes after them.", "values": {"exfoliation_energy_meV_per_Å2": 16.1, "exfoliation_energy_meV_per_atom": 62, "exfoliation_energy_from_a_better_stacking_meV_per_Å2": 17.9, "layer_band_gap_eV": 1.56, "layer_gap_is_direct": true, "layer_valence_top_at": "Γ", "layer_conduction_bottom_at": "Γ", "layer_band_gap_hse06_eV": 2.06, "layer_band_gap_with_spin_orbit_eV": 1.5, "layer_ionisation_energy_eV": 6.73, "layer_electron_affinity_eV": 5.17, "layer_magnetic_order": "none", "layer_thickness_between_outermost_nuclei_Å": 2.88, "layer_strain_when_freed_percent": 0.0, "layer_spacing_in_the_crystal_Å": 6.0, "shortest_contact_between_layers_Å": 3.76}, "structure": {"free_layer": {"layer_group_in_its_standard_setting": "p-3m1", "cell": {"a": 7.289, "b": 7.289, "gamma": 120.0}, "columns": ["element", "x", "y", "height_Å"], "atoms": [["Hf", 0.0, 0.5, 0.0], ["Hf", 0.5, 0.0, 0.0], ["Hf", 0.5, 0.5, 0.0], ["Zr", 0.0, 0.0, 0.0], ["S", 0.3361, 0.168, -1.438], ["S", 0.832, 0.168, -1.438], ["S", 0.832, 0.6639, -1.438], ["S", 0.3333, 0.6667, -1.434], ["S", 0.6667, 0.3333, 1.434], ["S", 0.168, 0.3361, 1.438], ["S", 0.168, 0.832, 1.438], ["S", 0.6639, 0.832, 1.438]], "relaxed_in": "r²SCAN+rVV10"}, "bulk_crystal": {"cell": {"a": 7.289, "c": 18.011}, "sites": [["Hf", "9d", 0.5, 0, 0.5], ["Zr", "3b", 0, 0, 0.5], ["S", "6c", 0, 0, 0.2463], ["S", "18h", 0.1653, 0.8347, 0.0868]], "relaxed_in": "r²SCAN+rVV10", "starting_structure": "a calculated one from the Alexandria database"}}, "ground_state": {"method": "r²SCAN+rVV10", "program": "dft", "energy_above_hull_meV_per_atom": 8, "magnetic_order": "none"}, "notes_on_the_results": {"notes": ["By an estimate from runs of rigid layers, the crystal would gain 1.9 meV/Å² by sliding its layers to another stacking.", "Where the edges lie is less sure than the gap, since other valleys may come close.", "In HSE06, by the DFT code, at the same positions and without spin–orbit coupling, the layer's gap is 2.06 eV, direct or nearly so. The crystal's gap in HSE06 is 1.70 eV.", "In the DFT code's r²SCAN+rVV10, the layer's gap is 1.50 eV with spin–orbit coupling and 1.56 eV without."]}, "run_times": {"this_property": ["r²SCAN+rVV10 single point, 9 runs (12 atoms): from 10 s to 24 s (both of those: 80 k-points) on 4 vCPUs (AMD EPYC), summing to 2.7 min.", "r²SCAN+rVV10 single point (12 atoms, 80 k-points): 8 s on 16 vCPUs (AMD EPYC).", "r²SCAN+rVV10 relaxation in a fixed cell, 2 runs (12 atoms, 16 k-points, cell with vacuum): 6 s (2 steps) and 9 s (4 steps) on 16 vCPUs (AMD EPYC).", "r²SCAN+rVV10 single point with band energies, 2 runs (12 atoms, 16 k-points, bands at 14 k-points, cell with vacuum): 9 to 10 s each on 16 vCPUs (AMD EPYC).", "r²SCAN+rVV10 single point with band energies, 2 runs (12 atoms, 16 k-points, bands at 6 k-points, cell with vacuum): 17 to 24 s each on 4 vCPUs (AMD EPYC).", "HSE06 single point with band energies (12 atoms, 36 k-points, bands at 2 k-points, cell with vacuum): 36 s on 32 vCPUs (AMD EPYC).", "HSE06 single point with band energies (12 atoms, 4×4×4 k-mesh, bands at 1 k-point): 29 s on 16 vCPUs (AMD EPYC).", "r²SCAN+rVV10+SOC single point with band energies (12 atoms, 9 k-points, bands at 7 k-points, cell with vacuum): 14 s on 16 vCPUs (AMD EPYC).", "Together these used 55 vCPU-minutes."]}}